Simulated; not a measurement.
{"formula": "La3Zn2Al", "space_group": "P4/mmm", "property": "magnetic moments under pressure", "method": {"name": "r²SCAN, from cells of slightly less and more volume with the shape and atoms relaxed, at 0 K", "program": "dft", "known_error": "In our tests of r²SCAN on three strongly magnetic metals, the net moment's fall with pressure was within 12% of the measured one in two of them, but three times too small in YFe₂, and in 29 crystals whose d ln m/d ln V was 1 or more, another meta-GGA found no magnetic order in half, and typically differed by a factor of two in the rest."}, "caution": "The crystal's structure or ground state is in some doubt; see the notes after the results.", "structure": {"cell": {"a": 3.735, "c": 11.549}, "sites": [["La", "1a", 0, 0, 0], ["La", "2g", 0, 0, 0.3294], ["Zn", "2h", 0.5, 0.5, 0.1624], ["Al", "1d", 0.5, 0.5, 0.5]], "relaxed_in": "r²SCAN", "starting_structure": "a calculated one from the Alexandria database"}, "values": {"log_moment_slope_with_log_volume": 5.53, "hydrostatic_bulk_modulus_GPa": 48.1}, "ground_state": {"method": "r²SCAN", "program": "dft", "energy_above_hull_meV_per_atom": 31, "magnetic_order": "ferromagnetic", "kind_of_order_is_decided_in_this_method": false}, "notes_on_the_results": {"notes": ["With 2% less and more volume (steps of 0.02 in ln V), and the shape and atoms relaxed, in the same magnetic order, the pressure changes by +1.00 and −0.93 GPa, which is a bulk modulus of 48.1 GPa. Each 1% of volume changes a by 0.35% and c by 0.31%.", "The integral of the spin density's size, which is 0.06 μB per atom, changes by −11.52% when squeezed and by +10.58% when stretched, so d ln m/d ln V is 5.53. The net moment changes by −0.040 and +0.037 μB per formula unit.", "The remaining notes are on the crystal's structure and ground state.", "The magnetic order is undecided, since a rougher run with opposed spins, which are slight within the atomic spheres, ended near or below parallel spins and wasn't followed up. DFT often gives a metal weak moments that the real one lacks, so this one's may not be real."]}, "run_times": {"this_property": ["r²SCAN relaxation in a fixed cell, 5 runs (6 atoms, 588 k-points, spin-polarised): from 19 s (1 step) to 38 s (3 steps) on 16 vCPUs (Intel Xeon), summing to 2.2 min."]}}